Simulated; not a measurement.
{"formula": "CaLaSn2", "space_group": "Amm2", "property": "phonon-limited electrical resistivity", "method": {"name": "Harmonic phonons and their coupling to the electrons by linear response in PBEsol, with spin–orbit coupling, and then the Boltzmann equation, whose result our own script scales to the converged plasma energy", "program": "dft", "known_error": "In our tests on 16 heavy metals it gave 0.6 to 1.3 times the measured resistivities, and typically 0.85 times."}, "notes": ["The mesh of phonons stands for a supercell 12 Å wide. The electrons' smearing of 0.4 eV, with which the phonons were calculated, can hide a weak charge-density wave. For the sums over the Fermi surface, the phonons and their coupling were interpolated onto a much denser mesh.", "The resistivity that is given without an axis is the inverse of the conductivity's mean over directions, the mean free path is a mean too, and the plasma energy a root mean square.", "In our tests on 19 superconductors, which were without spin–orbit coupling, λ in PBEsol missed the value inferred from experiment by a factor of 1.4 on average.", "It's in PBEsol since we don't run r²SCAN's linear response with spin–orbit coupling."], "caution": "Some of these results are doubtful; see the notes after them.", "structure": {"cell": {"a": 4.389, "b": 4.831, "c": 11.79}, "sites": [["Ca", "2a", 0, 0, 0], ["La", "2b", 0.5, 0, 0.2705], ["Sn", "2a", 0, 0, 0.7196], ["Sn", "2b", 0.5, 0, 0.5488]], "relaxed_in": "r²SCAN", "starting_structure": "a calculated one from the Alexandria database"}, "values": {"resistivity_300K_microohm_cm": 72, "resistivity_by_axis_300K_microohm_cm": {"a": 38, "b": 190, "c": 100}, "resistivity_rise_300K_percent_per_K": 0.35, "resistivity_77K_microohm_cm": 14, "resistivity_of_8nm_wire_along_best_of_three_axes_300K_microohm_cm": 46, "current_weighted_mean_free_path_300K_nm": 4.1, "drude_lifetime_300K_fs": 11, "electronic_thermal_conductivity_by_wiedemann_franz_300K_W_per_m_K": 10, "plasma_energy_eV": 2.5, "plasma_energy_by_axis_eV": {"a": 3.4, "b": 1.5, "c": 2.1}, "root_mean_square_fermi_speed_1e6_m_per_s": 0.31, "states_of_both_spins_at_fermi_level_per_eV_per_atom": 0.74, "electron_phonon_coupling_lambda": 0.37, "transport_electron_phonon_coupling": 0.39, "phonon_energy_below_which_half_of_the_transport_coupling_lies_meV": 12, "phonon_energy_below_which_half_of_the_resistivity_at_77K_lies_meV": 11}, "ground_state": {"method": "r²SCAN", "program": "dft", "energy_above_hull_meV_per_atom": 32, "magnetic_order": "none"}, "notes_on_the_results": {"notes": ["The values aren't for the structure given, but for the one to which it relaxes again in PBEsol without spin–orbit coupling, where its volume is 3.7% smaller.", "The density of states is averaged over much less than 0.1 eV, and a mean over that range differs from it.", "In μΩ cm, the resistivity is 1207 times the transport coupling, λ_tr, over the square of the plasma energy in eV, times 0.98 for how fully 300 K excites the phonons, and times 0.95 for the rest: the current favours the states that scatter least, and the bands change within kT of the Fermi level. The rise with temperature and the value at 77 K are by Ziman's formula, which at 77 K lay 10 to 80% above the full Boltzmann equation in our tests.", "The wire is a square one along a, the best of three directions at right angles, whose walls scatter every electron diffusely. Wires in other directions may differ: in our two tests on cubic metals, they gave up to 7% more in NiAl, and about twice as much in ReO₃.", "The mean free path isn't scaled to the converged plasma energy, and its convergence with the mesh for the Fermi surface wasn't checked. With an eighth of the points on the mesh for the Fermi surface, the resistivity comes out within 1%, and the wire's differs by under 1%. The full mesh's density of states is within 3% of the converged one. The phonons' own mesh wasn't refined. The phonons were calculated directly at none of the wavevectors that would double the primitive cell, so an instability there could be missed."]}, "run_times": {"this_property": ["PBEsol single point (4 atoms, 80 k-points): 5 s on 4 vCPUs (Intel Xeon Platinum 8175M).", "PBEsol relaxation, 2 runs (4 atoms, 5 steps): 14 s (336 k-points) and 85 s (1,760 k-points) on 4 vCPUs (Intel Xeon).", "PBEsol+SOC DFPT electron–phonon coupling with its ground state, Boltzmann resistivity and Eliashberg equations (4 atoms, 405 k-points, 15-point q-mesh, 7,680-point fine k- and q-mesh): 35 min on 60 vCPUs (Intel Xeon).", "Together these used 35 vCPU-hours."]}}